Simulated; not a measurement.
{"formula": "SrPtZnGe2", "space_group": "I-4m2", "property": "orbital make-up of the electronic states", "method": {"name": "r²SCAN, with Löwdin's projections of the states", "program": "our DFT code", "known_error": "In our tests on 61 crystals, our DFT code and VASP agreed within 0.05 eV on a centre and 1 point on a share nine times in ten, but another choice of orbitals often changes a share by 10 to 60% of itself, and typically moves a centre by 0.1 eV, or by 0.3 for an early metal's d and 0.7 for a metal's p."}, "notes": ["Our DFT code projects the states on free atoms' orbitals, made orthogonal by Löwdin's method, and our own script averages over energy, so counts and shares are approximate.", "A shell's centre is the mean energy of the middle 80% of its filled states, over all its element's atoms, and its marks are the means around their 10% and 90% points. Its count includes its share of the bonds, so a formally empty shell has one too.", "In our tests against measurement (in arXiv:1505.05245 and arXiv:2007.11150), r²SCAN put the d states of Zn and Cd 1.6 to 3.2 eV too high.", "Energies are from the Fermi level, and states are counted down to −12 eV, or −17 for Zn 3d, Ge 4s and Ge 4p. A shell may have gaps between its marks, so its centre is a mean and needn't be a level. Weight in a distant band can pull a mark far out, and the centre too.", "Densities of states are of both spins, and are converged to about 5%, except beside narrow peaks and in dips. Those at the Fermi level are averaged over about 0.1 eV, so beside a steep edge they take in its tail.", "The rest of the states lies in shells that aren't named, such as most elements' outer s, or in no orbital, as between the atoms. Most metals' empty p shells aren't projected on, so their neighbours' counts and shares take in part of that weight.", "The empty d shell of Sr is projected on for the shares, and not for the counts.", "The d shell of Sr is wide enough to take in part of the neighbours' states, so its weight at the Fermi level can be too high.", "These states are calculated without spin–orbit coupling, which would split Pt 5d."], "structure": {"cell": {"a": 4.306, "c": 10.629}, "sites": [["Sr", "2a", 0, 0, 0], ["Pt", "2c", 0, 0.5, 0.25], ["Zn", "2d", 0, 0.5, 0.75], ["Ge", "4e", 0, 0, 0.3784]], "relaxed_in": "r²SCAN", "starting_structure": "a calculated one from the Alexandria database"}, "values": {"filled_shells": {"Pt 5d": {"electrons_per_atom": 9.2, "centre_eV": -3.4, "lower_mark_eV": -5.0, "upper_mark_eV": -1.4}, "Zn 3d": {"electrons_per_atom": 10.0, "centre_eV": -7.66, "lower_mark_eV": -7.9, "upper_mark_eV": -7.3}, "Ge 4s": {"electrons_per_atom": 1.6, "centre_eV": -8.89, "lower_mark_eV": -10.7, "upper_mark_eV": -2.7}, "Ge 4p": {"electrons_per_atom": 3.4, "centre_eV": -3.2, "lower_mark_eV": -6.6, "upper_mark_eV": -0.6}}, "states_at_the_fermi_level_per_eV_per_atom": 0.33, "mean_states_per_eV_per_atom_in_ranges_from_the_fermi_level": {"−1.5 to 0 eV": 0.48, "−0.3 to 0 eV": 0.38, "0 to 0.3 eV": 0.28, "0 to 1.5 eV": 0.22}, "shares_at_the_fermi_level_percent": {"Ge 4p": 44, "Pt 5d": 20, "Sr 4d": 18, "Ge 4s": 5, "Zn 3d": 1, "the rest": 11}, "states_at_the_fermi_level_per_eV_per_atom_of_its_element": {"Sr 4d": 0.3, "Pt 5d": 0.33, "Zn 3d": 0.016, "Ge 4s": 0.045, "Ge 4p": 0.37}}, "ground_state": {"method": "r²SCAN", "program": "our DFT code", "energy_above_hull_meV_per_atom": 41, "magnetic_order": "none"}, "notes_on_the_results": {"notes": ["Within 1.5 eV of the Fermi level the density of states, per eV and atom and averaged over about 0.1 eV, is highest (0.57) at −1.35 eV. It stays above half of that from −2.43 to +0.18 eV, which reaches beyond those 1.5 eV. Within 1.5 eV of the Fermi level it is lowest (0.15) at +1.25 eV."]}, "run_times": {"this_property": ["Our DFT code, r²SCAN single point with density of states, 2 runs (5 atoms, 9×9×9 k-mesh, 17×17×17 k-mesh for the density of states): 59 to 61 s each on 4 vCPUs (AMD EPYC).", "Of these, the runs added for the analysis of the shells (methods run: r²SCAN) used 4.1 vCPU-minutes.", "Of these, the runs added for the analysis of the Fermi level (methods run: r²SCAN) used 3.9 vCPU-minutes.", "A calculation may also rest on runs that weren't added for it."]}}